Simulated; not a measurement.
{"formula": "Cr2(PO4)3", "space_group": "R-3", "property": "electric field gradients and quadrupole couplings", "method": {"name": "r²SCAN+U (U = 1 eV on Cr)", "program": "dft", "known_error": "In our tests on 74 crystals, none a known magnet or with a U, 83 quadrupole couplings lay typically 10% from the measured ones, but small ones can be far off, and in four salts with nearly degenerate d orbitals Fe's Mössbauer splittings were mostly 1.6 to 3 times too large."}, "notes": ["The gradients are for atoms at rest. Vzz is the tensor's principal value of largest size. A coupling is the size of eQVzz/h, for the isotope's tabulated quadrupole moment Q (Stone, IAEA, INDC(NDS)-0833, 2021). A site's number counts its element's sites in the structure's order.", "The gradients are those of the magnetic state, whose order, uneven filling of the orbitals or slight distortion can give a site a gradient or an asymmetry that the structure's symmetry forbids. Where it makes a site's atoms differ, the largest is given. An NQR line leaves out the hyperfine field of that order, which would split it.", "The remaining notes are on the crystal's structure and ground state.", "r²SCAN+U can choose the wrong magnetic order, or give one to a crystal that really has none."], "caution": "Some of these results are doubtful; see the notes after them.", "values": {"sites": {"Cr1": {"Vzz_1e21_V_per_m2": -4.4, "asymmetry": 0.01, "isotope": "53Cr", "quadrupole_coupling_size_MHz": 16.0, "highest_NQR_line_MHz": 7.98}, "Cr2": {"Vzz_1e21_V_per_m2": 5.75, "asymmetry": 0.01, "isotope": "53Cr", "quadrupole_coupling_size_MHz": 20.9, "highest_NQR_line_MHz": 10.4}, "P": {"Vzz_1e21_V_per_m2": 1.05, "asymmetry": 0.07}, "O1": {"Vzz_1e21_V_per_m2": 9.74, "asymmetry": 0.27, "Vzz_axis": "towards a neighbouring P", "isotope": "17O", "quadrupole_coupling_size_MHz": 6.03, "highest_NQR_line_MHz": 1.78}, "O2": {"Vzz_1e21_V_per_m2": 9.37, "asymmetry": 0.23, "Vzz_axis": "at 14° to its shortest bond (to P)", "isotope": "17O", "quadrupole_coupling_size_MHz": 5.8, "highest_NQR_line_MHz": 1.72}, "O3": {"Vzz_1e21_V_per_m2": 9.55, "asymmetry": 0.28, "Vzz_axis": "at 13° to its shortest bond (to P)", "isotope": "17O", "quadrupole_coupling_size_MHz": 5.91, "highest_NQR_line_MHz": 1.75}, "O4": {"Vzz_1e21_V_per_m2": 9.63, "asymmetry": 0.25, "Vzz_axis": "at 12° to its shortest bond (to P)", "isotope": "17O", "quadrupole_coupling_size_MHz": 5.96, "highest_NQR_line_MHz": 1.77}}}, "structure": {"cell": {"a": 8.202, "c": 21.506}, "sites": [["Cr", "6c", 0, 0, 0.1399], ["Cr", "6c", 0, 0, 0.3553], ["P", "18f", 0.0028, 0.2831, 0.7493], ["O", "18f", 0.0059, 0.8147, 0.1893], ["O", "18f", 0.015, 0.1887, 0.0888], ["O", "18f", 0.0764, 0.2113, 0.6969], ["O", "18f", 0.0795, 0.2193, 0.4032]], "relaxed_in": "r²SCAN+U (U = 1 eV on Cr)", "starting_structure": "a calculated one from the Materials Project"}, "ground_state": {"method": "r²SCAN+U", "program": "dft", "energy_above_hull_meV_per_atom": 77, "magnetic_order": "ferromagnetic"}, "notes_on_the_results": {"notes": ["By Löwdin's projections, O1's p orbital along the axis of Vzz holds 1.53 electrons, and the two across it 1.74 each on average; O3's p orbital along the axis of Vzz holds 1.53 electrons, and the two across it 1.74 each on average; O4's p orbital along the axis of Vzz holds 1.53 electrons, and the two across it 1.73 each on average. These counts move charge from anions to cations, so they compare only between sites with like neighbours, and to about 0.03 electron. In our tests such counts followed large changes of a gradient, but not always those of about 10%.", "At Cr1, Cr2 and P, a coarser mesh of k-points may change the gradient by up to a quarter, or by 0.04 × 10²¹ V/m² where it is small.", "The remaining notes are on the crystal's structure and ground state.", "The crystal's relaxation began in space group P-1 with 34 atoms in the primitive cell, and ended within 0.03 Å of the higher symmetry of space group R-3.", "The electrons with a U may settle in several states, and this is the lowest that a search found in this cell.", "The crystal comes out as a metal with its U, which suits insulators: a U favours moments, and an order of charges or orbitals that would open a gap can be missed."]}, "run_times": {"this_property": ["r²SCAN+U single point with electric field gradients, 2 runs (34 atoms, spin-polarised): 96 s (5×5×5 k-mesh) and 4.5 min (294 k-points) on 16 vCPUs (Intel Xeon).", "r²SCAN+U single point (34 atoms, 6×6×6 k-mesh, spin-polarised): 4.7 min on 16 vCPUs (Intel Xeon).", "Together these used 2.9 vCPU-hours."]}}